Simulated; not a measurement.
{"series": "NH₂, at the dangling bond that H127 leaves in a stack of SiO₂ on Si(110), and in stacks of the same bonding, by the channel's share of Ge", "what_changes": "the channel's share of Ge", "about": "These values are gathered from the members' own records, and the series may have further members that aren't given here. A pair of members is compared in the methods that have both. The methods disagree on it if two put it in opposite orders, each by more than any stated margin, and it's otherwise too close to tell if one is within that margin. Signs are counted likewise. A percentage is null where the mean size is within the margin. Agreement between methods doesn't show that they're right.", "quantities": [{"quantity": "the binding energy against the free atoms or radicals, in eV, with the Fermi level at mid-gap in the material that each member names", "methods_and_checks": [{"for": ["0%: a dangling bond on Si, backed by three O, with Si"], "about": "Plane-wave PAW DFT, with waves that fade out about a cutoff of 510 eV and end at 561, the one k-point (¼, ¼, ¼) and 0.01 eV of Gaussian smearing. The meta-GGA r²SCAN and the screened hybrid HSE06 each relaxed all the atoms, at a fixed lattice. The learned potential PET-MAD proposed the forms. Each defect is in its lowest held charge, and a group such as OH is whole unless a note says otherwise. A layer's band edges are calculated apart, in the same functional on a k-mesh, and lined up by the potential at its inner atoms. They are the bulk material's, and lack a thin layer's confinement, though a monolayer's are those of the lone sheet. A crystal's have r²SCAN's shift from spin–orbit coupling, which nothing else has, and a glass's lie in the tails of its bands. Against 10 measured activation energies of H₂'s reaction with dangling bonds and of the H's loss, with zero-point terms, HSE06 was 0.35 eV off on average (16% of their size). That missed our marks, but beat predicting no change between like cases. The others' mean misses were: HISS 0.36 eV (17%), r²SCAN 0.39 eV (18%). At the Si and Ge of a channel, its barriers counted from H₂ in the gas were on average 0.33 eV too low (21%), and its energies to free an H atom 0.48 eV too high (18%). Some of the measured barriers count from H₂ dissolved in the oxide, which could move that first error by 0.1 eV (6%) either way. Those are all in Si, SiGe, SiC or SiO₂, and no other material's, passivant's or step's energy was checked. r²SCAN's anharmonic X–H stretches were on average 2.6% from 12 measured ones, some of them on free surfaces. That failed our check, as it did no better between like cases than predicting no change. Against 10 measured levels of dangling bonds at Si and SiC under SiO₂, HSE06 was 0.58 eV off on average (28% of the gap). That failed our check, as it did no better between like cases than predicting no change. On Si its +1/0 levels were on average 0.31 eV too low (28%), and its 0/−1 levels 0.13 eV too high (12%). On SiC those of a C adatom over a second-layer C, which may not be the measured centre, were 2.01 eV too high (62%). Against 46 measured levels of main-group defects in bulk crystals, placed in the middle of such stacks' channels, HSE06 gave a value for 43, and was 0.13 eV off on average (7% of the gap). That missed our marks, but beat predicting no change between like cases. Against 24 measured levels of transition metals placed likewise, HSE06 was 0.18 eV off on average (13% of the gap). That passed our check. Against 9 measured levels in insulators, which are less surely assigned, HSE06 gave a value for 7, and was 0.54 eV off on average (8% of the insulator's calculated gap), mostly too low. That missed our marks, but beat predicting no change between like cases. Against 36 measured valence offsets at insulators, HSE06 was 0.73 eV off on average (36% of their size), mostly too low. That missed our marks, but beat predicting no change between like cases. HSE06's isotropic hyperfine couplings were a median of 22% from 9 measured ones. That missed our marks, but beat predicting no change between like cases. For SiO₂ on Si(110), the HSE06 barrier for holes from Si into amorphous SiO₂, as a mean over its interfaces, is 0.91 eV (20%) under the median of 4 laboratories' measurements. For SiO₂ on Si(110), the HSE06 barrier for electrons from the valence edge of Si into amorphous SiO₂, as a mean over its interfaces, is 0.33 eV (8%) under the median of 2 laboratories' measurements."}, {"for": ["25%: a dangling bond on Si, backed by three O, with Si₀.₇₅Ge₀.₂₅"], "about": "Plane-wave PAW DFT, with waves that fade out about a cutoff of 510 eV and end at 561, the one k-point (¼, ¼, ¼) and 0.01 eV of Gaussian smearing. The meta-GGA r²SCAN and the screened hybrid HSE06 each relaxed all the atoms, at a fixed lattice. The learned potential PET-MAD proposed the forms. Each defect is in its lowest held charge, and a group such as OH is whole unless a note says otherwise. A layer's band edges are calculated apart, in the same functional on a k-mesh, and lined up by the potential at its inner atoms. They are the bulk material's, and lack a thin layer's confinement, though a monolayer's are those of the lone sheet. A crystal's have r²SCAN's shift from spin–orbit coupling, which nothing else has, and a glass's lie in the tails of its bands. Against 10 measured activation energies of H₂'s reaction with dangling bonds and of the H's loss, with zero-point terms, HSE06 was 0.35 eV off on average (16% of their size). That missed our marks, but beat predicting no change between like cases. The others' mean misses were: HISS 0.36 eV (17%), r²SCAN 0.39 eV (18%). At the Si and Ge of a channel, its barriers counted from H₂ in the gas were on average 0.33 eV too low (21%), and its energies to free an H atom 0.48 eV too high (18%). Some of the measured barriers count from H₂ dissolved in the oxide, which could move that first error by 0.1 eV (6%) either way. Those are all in Si, SiGe, SiC or SiO₂, and no other material's, passivant's or step's energy was checked. r²SCAN's anharmonic X–H stretches were on average 2.6% from 12 measured ones, some of them on free surfaces. That failed our check, as it did no better between like cases than predicting no change. Against 10 measured levels of dangling bonds at Si and SiC under SiO₂, HSE06 was 0.58 eV off on average (28% of the gap). That failed our check, as it did no better between like cases than predicting no change. On Si its +1/0 levels were on average 0.31 eV too low (28%), and its 0/−1 levels 0.13 eV too high (12%). On SiC those of a C adatom over a second-layer C, which may not be the measured centre, were 2.01 eV too high (62%). Against 46 measured levels of main-group defects in bulk crystals, placed in the middle of such stacks' channels, HSE06 gave a value for 43, and was 0.13 eV off on average (7% of the gap). That missed our marks, but beat predicting no change between like cases. Against 24 measured levels of transition metals placed likewise, HSE06 was 0.18 eV off on average (13% of the gap). That passed our check. Against 9 measured levels in insulators, which are less surely assigned, HSE06 gave a value for 7, and was 0.54 eV off on average (8% of the insulator's calculated gap), mostly too low. That missed our marks, but beat predicting no change between like cases. Against 36 measured valence offsets at insulators, HSE06 was 0.73 eV off on average (36% of their size), mostly too low. That missed our marks, but beat predicting no change between like cases. HSE06's isotropic hyperfine couplings were a median of 22% from 9 measured ones. That missed our marks, but beat predicting no change between like cases."}], "members": [{"member": "0%: a dangling bond on Si, backed by three O, with Si", "note": "At mid-gap HSE06 has the charge +1 when bare, and 0 with the passivant. The stack was built round an H atom at this site, so a larger passivant may have less room than one that was there as the insulator grew.", "HSE06": 4.64, "HISS": 4.71, "r²SCAN": 4.79}, {"member": "25%: a dangling bond on Si, backed by three O, with Si₀.₇₅Ge₀.₂₅", "note": "At mid-gap HSE06 has the charge +1 when bare, and 0 with the passivant. The stack was built round an H atom at this site, so a larger passivant may have less room than one that was there as the insulator grew. Bare: In r²SCAN the search found a lower electronic state for charge −1, whose energy is given without a relaxation of its own.", "HSE06": 4.8, "HISS": 4.88, "r²SCAN": 4.93}], "agreement": {"margin": 0.05, "all methods": {"on_each_member's_sign": {"agree": 2, "disagree": 0}, "on_each_pair's_order": {"agree": 1, "disagree": 0}}, "HISS against HSE06": {"on_each_member's_sign": {"agree": 2, "disagree": 0}, "on_each_pair's_order": {"agree": 1, "disagree": 0}, "mean_difference": 0.075, "mean_absolute_difference_as_percent_of_the_mean_size": 1.6, "mean_absolute_difference_in_changes_between_members_as_percent_of_their_mean_size": 6.2}, "r²SCAN against HSE06": {"on_each_member's_sign": {"agree": 2, "disagree": 0}, "on_each_pair's_order": {"agree": 1, "disagree": 0}, "mean_difference": 0.14, "mean_absolute_difference_as_percent_of_the_mean_size": 3.0, "mean_absolute_difference_in_changes_between_members_as_percent_of_their_mean_size": 12.5}}}, {"quantity": "the energy that passivation takes up, in eV, with atoms exchanged with their elements and the Fermi level at mid-gap in the material that each member names", "methods_and_checks": [{"for": ["0%: a dangling bond on Si, backed by three O, with Si"], "about": "Plane-wave PAW DFT, with waves that fade out about a cutoff of 510 eV and end at 561, the one k-point (¼, ¼, ¼) and 0.01 eV of Gaussian smearing. The meta-GGA r²SCAN and the screened hybrid HSE06 each relaxed all the atoms, at a fixed lattice. The learned potential PET-MAD proposed the forms. Each defect is in its lowest held charge, and a group such as OH is whole unless a note says otherwise. A layer's band edges are calculated apart, in the same functional on a k-mesh, and lined up by the potential at its inner atoms. They are the bulk material's, and lack a thin layer's confinement, though a monolayer's are those of the lone sheet. A crystal's have r²SCAN's shift from spin–orbit coupling, which nothing else has, and a glass's lie in the tails of its bands. Against 10 measured activation energies of H₂'s reaction with dangling bonds and of the H's loss, with zero-point terms, HSE06 was 0.35 eV off on average (16% of their size). That missed our marks, but beat predicting no change between like cases. The others' mean misses were: HISS 0.36 eV (17%), r²SCAN 0.39 eV (18%). At the Si and Ge of a channel, its barriers counted from H₂ in the gas were on average 0.33 eV too low (21%), and its energies to free an H atom 0.48 eV too high (18%). Some of the measured barriers count from H₂ dissolved in the oxide, which could move that first error by 0.1 eV (6%) either way. Those are all in Si, SiGe, SiC or SiO₂, and no other material's, passivant's or step's energy was checked. r²SCAN's anharmonic X–H stretches were on average 2.6% from 12 measured ones, some of them on free surfaces. That failed our check, as it did no better between like cases than predicting no change. Against 10 measured levels of dangling bonds at Si and SiC under SiO₂, HSE06 was 0.58 eV off on average (28% of the gap). That failed our check, as it did no better between like cases than predicting no change. On Si its +1/0 levels were on average 0.31 eV too low (28%), and its 0/−1 levels 0.13 eV too high (12%). On SiC those of a C adatom over a second-layer C, which may not be the measured centre, were 2.01 eV too high (62%). Against 46 measured levels of main-group defects in bulk crystals, placed in the middle of such stacks' channels, HSE06 gave a value for 43, and was 0.13 eV off on average (7% of the gap). That missed our marks, but beat predicting no change between like cases. Against 24 measured levels of transition metals placed likewise, HSE06 was 0.18 eV off on average (13% of the gap). That passed our check. Against 9 measured levels in insulators, which are less surely assigned, HSE06 gave a value for 7, and was 0.54 eV off on average (8% of the insulator's calculated gap), mostly too low. That missed our marks, but beat predicting no change between like cases. Against 36 measured valence offsets at insulators, HSE06 was 0.73 eV off on average (36% of their size), mostly too low. That missed our marks, but beat predicting no change between like cases. HSE06's isotropic hyperfine couplings were a median of 22% from 9 measured ones. That missed our marks, but beat predicting no change between like cases. For SiO₂ on Si(110), the HSE06 barrier for holes from Si into amorphous SiO₂, as a mean over its interfaces, is 0.91 eV (20%) under the median of 4 laboratories' measurements. For SiO₂ on Si(110), the HSE06 barrier for electrons from the valence edge of Si into amorphous SiO₂, as a mean over its interfaces, is 0.33 eV (8%) under the median of 2 laboratories' measurements."}, {"for": ["25%: a dangling bond on Si, backed by three O, with Si₀.₇₅Ge₀.₂₅"], "about": "Plane-wave PAW DFT, with waves that fade out about a cutoff of 510 eV and end at 561, the one k-point (¼, ¼, ¼) and 0.01 eV of Gaussian smearing. The meta-GGA r²SCAN and the screened hybrid HSE06 each relaxed all the atoms, at a fixed lattice. The learned potential PET-MAD proposed the forms. Each defect is in its lowest held charge, and a group such as OH is whole unless a note says otherwise. A layer's band edges are calculated apart, in the same functional on a k-mesh, and lined up by the potential at its inner atoms. They are the bulk material's, and lack a thin layer's confinement, though a monolayer's are those of the lone sheet. A crystal's have r²SCAN's shift from spin–orbit coupling, which nothing else has, and a glass's lie in the tails of its bands. Against 10 measured activation energies of H₂'s reaction with dangling bonds and of the H's loss, with zero-point terms, HSE06 was 0.35 eV off on average (16% of their size). That missed our marks, but beat predicting no change between like cases. The others' mean misses were: HISS 0.36 eV (17%), r²SCAN 0.39 eV (18%). At the Si and Ge of a channel, its barriers counted from H₂ in the gas were on average 0.33 eV too low (21%), and its energies to free an H atom 0.48 eV too high (18%). Some of the measured barriers count from H₂ dissolved in the oxide, which could move that first error by 0.1 eV (6%) either way. Those are all in Si, SiGe, SiC or SiO₂, and no other material's, passivant's or step's energy was checked. r²SCAN's anharmonic X–H stretches were on average 2.6% from 12 measured ones, some of them on free surfaces. That failed our check, as it did no better between like cases than predicting no change. Against 10 measured levels of dangling bonds at Si and SiC under SiO₂, HSE06 was 0.58 eV off on average (28% of the gap). That failed our check, as it did no better between like cases than predicting no change. On Si its +1/0 levels were on average 0.31 eV too low (28%), and its 0/−1 levels 0.13 eV too high (12%). On SiC those of a C adatom over a second-layer C, which may not be the measured centre, were 2.01 eV too high (62%). Against 46 measured levels of main-group defects in bulk crystals, placed in the middle of such stacks' channels, HSE06 gave a value for 43, and was 0.13 eV off on average (7% of the gap). That missed our marks, but beat predicting no change between like cases. Against 24 measured levels of transition metals placed likewise, HSE06 was 0.18 eV off on average (13% of the gap). That passed our check. Against 9 measured levels in insulators, which are less surely assigned, HSE06 gave a value for 7, and was 0.54 eV off on average (8% of the insulator's calculated gap), mostly too low. That missed our marks, but beat predicting no change between like cases. Against 36 measured valence offsets at insulators, HSE06 was 0.73 eV off on average (36% of their size), mostly too low. That missed our marks, but beat predicting no change between like cases. HSE06's isotropic hyperfine couplings were a median of 22% from 9 measured ones. That missed our marks, but beat predicting no change between like cases."}], "members": [{"member": "0%: a dangling bond on Si, backed by three O, with Si", "note": "At mid-gap HSE06 has the charge +1 when bare, and 0 with the passivant. The stack was built round an H atom at this site, so a larger passivant may have less room than one that was there as the insulator grew.", "HSE06": -3.16, "HISS": -3.35, "r²SCAN": -3.3}, {"member": "25%: a dangling bond on Si, backed by three O, with Si₀.₇₅Ge₀.₂₅", "note": "At mid-gap HSE06 has the charge +1 when bare, and 0 with the passivant. The stack was built round an H atom at this site, so a larger passivant may have less room than one that was there as the insulator grew. Bare: In r²SCAN the search found a lower electronic state for charge −1, whose energy is given without a relaxation of its own.", "HSE06": -3.32, "HISS": -3.53, "r²SCAN": -3.45}], "agreement": {"margin": 0.05, "all methods": {"on_each_member's_sign": {"agree": 2, "disagree": 0}, "on_each_pair's_order": {"agree": 1, "disagree": 0}}, "HISS against HSE06": {"on_each_member's_sign": {"agree": 2, "disagree": 0}, "on_each_pair's_order": {"agree": 1, "disagree": 0}, "mean_difference": -0.2, "mean_absolute_difference_as_percent_of_the_mean_size": 6.2, "mean_absolute_difference_in_changes_between_members_as_percent_of_their_mean_size": 12.5}, "r²SCAN against HSE06": {"on_each_member's_sign": {"agree": 2, "disagree": 0}, "on_each_pair's_order": {"agree": 1, "disagree": 0}, "mean_difference": -0.135, "mean_absolute_difference_as_percent_of_the_mean_size": 4.2, "mean_absolute_difference_in_changes_between_members_as_percent_of_their_mean_size": 6.2}}}]}